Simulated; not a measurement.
{"formula": "Ru2GaAl", "space_group": "P4/mmm", "property": "Bader charges", "method": {"name": "r²SCAN, with Bader's analysis of the density", "program": "our DFT code", "known_error": "In our tests on over 100 crystals, our DFT code's and VASP's mean charges of an element differed by 0.01 e in the median, and by about 0.3 e at most, in perchlorates, where our DFT code's match a calculation with all the electrons."}, "notes": ["A Bader charge is not an oxidation state: in a salt it's usually smaller, and in an alloy it also counts how the atoms share the space.", "Our own script averages the atoms' charges, and gives any maximum of the density on a bond between two like atoms of a non-metal or metalloid to those atoms.", "Electrons between the atoms, as in an electride, count as an atom's unless the density has a maximum there."], "values": {"mean_charges_e": {"Ru": -1.28, "Ga": 0.49, "Al": 2.07}, "mean_basin_volumes_Å3": {"Ru": 18.8, "Ga": 10.9, "Al": 5.0}}, "structure": {"cell": {"a": 4.226, "c": 2.992}, "sites": [["Ru", "2e", 0, 0.5, 0.5], ["Ga", "1a", 0, 0, 0], ["Al", "1c", 0.5, 0.5, 0]], "relaxed_in": "r²SCAN", "starting_structure": "a calculated one from the Alexandria database"}, "ground_state": {"method": "r²SCAN", "program": "our DFT code", "energy_above_hull_meV_per_atom": 0, "magnetic_order": "none"}, "run_times": {"this_property": ["Our DFT code, r²SCAN single point with Bader charges (4 atoms, 3,872 k-points): 19 s on 4 vCPUs (AMD EPYC)."]}}